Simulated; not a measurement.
{"formula": "Sr3HfGe2O9", "space_group": "P-3m1", "property": "relaxed structure and formation energy", "method": {"name": "r²SCAN", "program": "dft", "known_error": "On oxides and halides in our tests, it missed measured formation enthalpies by 0.07 eV per atom and volumes by 1% on average. Its competing phases and elements may have used any of our builds. Put on one zero, their energies agreed within 0.13 meV per atom in nine of ten, but about one magnetic run in fifty ended in another state."}, "notes": ["A learned potential took the relaxation's first steps, and DFT finished it. No distortion of lower symmetry was looked for, except any that an order of spins or orbitals brings, so the crystal may be unstable against one.", "The values with spin–orbit coupling rest on a further run, with no atom moved. All the others leave it out.", "The hull is built from a list of measured and predicted phases of these elements, in the same method. Most of those were relaxed by a learned potential and then loosely by DFT, which in a few left the potential's cell as it was.", "In our tests the cohesive energies of 22 transition metals missed by 0.4 eV per atom on average, and a compound carries its elements' errors in proportion.", "A label such as Sr1 counts that element's sites, in the structure's order.", "The formation energy is relative to fcc Sr (ferromagnetic in r²SCAN, unlike the real metal; the moments lower that metal by about 8 meV per Sr atom), hcp Hf, diamond Ge and O₂ molecules.", "Our list of phases has no other structure of this formula, so none was compared.", "The gap in r²SCAN is typically 20 to 30% too narrow, by our tests."], "values": {"formation_energy_eV_per_atom": -2.862, "energy_above_hull_meV_per_atom": 36, "cohesive_energy_eV_per_atom": 5.87, "band_gap_eV": 3.21, "gap_is_direct": false, "least_direct_gap_eV": 3.39, "density_g_per_cm3": 6.8, "volume_Å3_per_atom": 11.9, "magnetic_order": "none", "formation_energy_with_spin_orbit_eV_per_atom": -2.861, "band_gap_with_spin_orbit_eV": 3.21, "least_direct_gap_with_spin_orbit_eV": 3.4, "dimensions_of_bonding": 3, "is_polar": false, "nearest_neighbours_Å": {"Ge–O": 1.87, "Hf–O": 2.05, "Sr–O": 2.69}, "neighbours": {"Sr1": "12 O (6 at 2.74 and 6 at 2.76 Å) [SrO₁₂ cuboctahedron]", "Sr2": "12 O (3 at 2.69, 6 at 2.76 and 3 at 2.87 Å) [SrO₁₂ cuboctahedron]", "Hf": "6 O at 2.05 Å [HfO₆ octahedron]", "Ge": "6 O (3 at 1.87 and 3 at 1.94 Å) [GeO₆ octahedron]", "O1": "2 Ge at 1.94 Å (180° apart) and 4 Sr (2 at 2.69 and 2 at 2.76 Å)", "O2": "1 Ge at 1.87 Å, 1 Hf at 2.05 Å (Ge–O–Hf 179°) and 4 Sr (1 at 2.74, 2 at 2.76 and 1 at 2.87 Å)"}, "shortest_distances_of_other_pairs_Å": {"Sr–Ge": 3.28, "Sr–Hf": 3.39, "Sr–Sr": 3.85, "Ge–Ge": 3.88, "Hf–Ge": 3.92}, "lowest_mixture_of_other_formulas": [{"formula": "SrGeO3", "space_group": "P-1", "share_of_atoms": 0.667, "formation_energy_eV_per_atom": -2.521, "structure_is_from": "the Materials Project"}, {"formula": "SrHfO3", "space_group": "Pnma", "share_of_atoms": 0.333, "formation_energy_eV_per_atom": -3.652, "structure_is_from": "the Materials Project"}], "energy_above_that_mixture_meV_per_atom": 36}, "structure": {"cell": {"a": 5.513, "c": 6.781}, "sites": [["Sr", "1a", 0, 0, 0], ["Sr", "2d", "1/3", "2/3", 0.3199], ["Hf", "1b", 0, 0, 0.5], ["Ge", "2d", "1/3", "2/3", 0.8369], ["O", "3e", 0.5, 0, 0], ["O", "6i", 0.1733, 0.8267, 0.6775]], "relaxed_in": "r²SCAN", "before_relaxation": {"source": "a calculated one from the Alexandria database", "space_group": "P-3m1", "cell": {"a": 5.573, "c": 6.854}, "sites": [["Sr", "1a", 0, 0, 0], ["Sr", "2d", "1/3", "2/3", 0.318], ["Hf", "1b", 0, 0, 0.5], ["Ge", "2d", "1/3", "2/3", 0.8348], ["O", "3e", 0.5, 0, 0], ["O", "6i", 0.1726, 0.8274, 0.6762]]}}, "notes_on_the_results": {"notes": ["Through its 12 O, Sr1 shares faces with 6 Sr, 2 Hf and 6 Ge, and corners with 12 Sr. Through its 12 O, Sr2 shares faces with 6 Sr, 3 Hf and 5 Ge, and corners with 12 Sr. Through its 6 O, Hf shares faces with 8 Sr, and corners with 6 Ge. Through its 6 O, Ge shares faces with 8 Sr, and corners with 3 Hf and 3 Ge (Ge–O–Ge 180°).", "No moments survive from a start with parallel spins.", "The band gap is indirect, from A to Γ. The least direct gap lies at Γ."]}, "run_times": {"relaxation_and_ground_state": ["The learned potential PET-MAD, first guess at the structure, which DFT may not use (15 atoms): 12 s on 4 vCPUs (AMD EPYC).", "r²SCAN single point, 3 runs (15 atoms): from 6 s (36 k-points) to 12 s (288 k-points) on 4 vCPUs (AMD EPYC), summing to 28 s.", "r²SCAN relaxation (15 atoms, 4×4×4 k-mesh, 5 steps): 13 s on 4 vCPUs (AMD EPYC).", "r²SCAN single point with band energies, 2 runs (15 atoms, 4×4×4 k-mesh): 7 s (bands at 6 k-points) and 10 s (bands at 38 k-points) on 4 vCPUs (AMD EPYC).", "r²SCAN+SOC single point with band energies (15 atoms, 36 k-points, bands at 8 k-points): 8 s on 16 vCPUs (AMD EPYC).", "Together these used 6.8 vCPU-minutes."]}}